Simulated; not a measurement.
{"formula": "ScNb2Ga4", "space_group": "I4/mmm", "property": "plasma frequency and Fermi velocity", "method": {"name": "r²SCAN", "program": "The DFT code and BoltzTraP2 26.3.1", "known_error": "In our tests on 28 metals, its plasma frequencies missed the measured ones by 13% in the median and were mostly too high, most of all in the magnets Fe and FeSn, at 1.7 and 2.6 times the measured."}, "notes": ["BoltzTraP2 interpolated the bands from 1063 irreducible k-points. The sums over the Fermi surface are at 300 K, without spin–orbit coupling. The plasma frequency is Drude's, unscreened. All electrons are taken to have one mean free path λ, which isn't calculated. Correlations that make electrons heavier are left out."], "structure": {"cell": {"a": 6.606, "c": 5.541}, "sites": [["Sc", "2a", 0, 0, 0], ["Nb", "4d", 0, 0.5, 0.25], ["Ga", "8h", 0.3015, 0.3015, 0]], "relaxed_in": "r²SCAN", "starting_structure": "a calculated one from the Alexandria database"}, "values": {"plasma_frequency_eV": 3.53, "rms_fermi_velocity_1e5_m_per_s": 4.99, "resistivity_times_mean_free_path_1e-16_ohm_m2": 20.4, "lowest_plasma_frequency_eV": 3.45, "highest_plasma_frequency_eV": 3.69, "resistivity_times_mean_free_path_along_best_axis_1e-16_ohm_m2": 20.4, "resistivity_times_mean_free_path_along_worst_axis_1e-16_ohm_m2": 20.5}, "ground_state": {"method": "r²SCAN", "program": "dft", "energy_above_hull_meV_per_atom": 8, "magnetic_order": "none"}, "notes_on_the_results": {"notes": ["The plasma frequency is 3.45 eV in the ab plane and 3.69 along c, with a root mean square of 3.53. On their own k-mesh, these sums have 0.33 states per eV and atom at the Fermi level.", "The resistivity times λ is 20.4 × 10⁻¹⁶ Ω m² in the ab plane and 20.5 along c, with a harmonic mean of 20.4."]}, "run_times": {"this_property": ["r²SCAN single point with band energies, 2 runs (7 atoms, 7×7×7 k-mesh): 10 s (bands at 75 k-points) and 14 s (bands at 163 k-points) on 4 vCPUs (AMD EPYC).", "r²SCAN single point with band energies, 5 runs (7 atoms, 7×7×7 k-mesh): from 7 s (bands at 405 k-points) to 13 s (bands at 1,063 k-points) on 16 vCPUs (AMD EPYC), summing to 48 s.", "BoltzTraP2, band interpolation and Boltzmann transport, 4 runs (7 atoms): from 6 s (5 bands, 75 irreducible k-points) to 13 s (6 bands, 1,063 irreducible k-points) on 4 vCPUs (AMD EPYC), summing to 34 s.", "Together these used 17 vCPU-minutes."]}}